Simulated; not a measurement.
{"formula": "Ba3Sr3Pd4", "space_group": "Amm2", "property": "plasma frequency and Fermi velocity", "method": {"name": "r²SCAN", "program": "The DFT code and BoltzTraP2 26.3.1", "known_error": "In our tests on 28 metals, its plasma frequencies missed the measured ones by 13% in the median and were mostly too high, most of all in the magnets Fe and FeSn, at 1.7 and 2.6 times the measured."}, "notes": ["BoltzTraP2 interpolated the bands from 5187 irreducible k-points. The sums over the Fermi surface are at 300 K, without spin–orbit coupling. The plasma frequency is Drude's, unscreened. All electrons are taken to have one mean free path λ, which isn't calculated. Correlations that make electrons heavier are left out."], "caution": "Some of these results are doubtful; see the notes after them.", "values": {"plasma_frequency_eV": 1.4, "rms_fermi_velocity_1e5_m_per_s": 2.96, "resistivity_times_mean_free_path_1e-16_ohm_m2": 77.5, "lowest_plasma_frequency_eV": 1.38, "highest_plasma_frequency_eV": 1.43, "resistivity_times_mean_free_path_along_best_axis_1e-16_ohm_m2": 74.0, "resistivity_times_mean_free_path_along_worst_axis_1e-16_ohm_m2": 80.0}, "structure": {"cell": {"a": 4.636, "b": 11.828, "c": 11.82}, "sites": [["Ba", "2a", 0, 0, 0], ["Ba", "4d", 0, 0.1616, 0.3423], ["Sr", "2a", 0, 0, 0.6776], ["Sr", "4e", 0.5, 0.2473, 0.5932], ["Pd", "2b", 0.5, 0, 0.2218], ["Pd", "2b", 0.5, 0, 0.4711], ["Pd", "4e", 0.5, 0.1204, 0.8368]], "relaxed_in": "r²SCAN", "starting_structure": "a calculated one from the Alexandria database"}, "ground_state": {"method": "r²SCAN", "program": "dft", "energy_above_hull_meV_per_atom": 46, "magnetic_order": "none"}, "notes_on_the_results": {"notes": ["The plasma frequency is 1.43 eV along c, 1.39 along a and 1.38 along b, with a root mean square of 1.40. On their own k-mesh, these sums have 0.28 states per eV and atom at the Fermi level.", "The resistivity times λ is 74.0 × 10⁻¹⁶ Ω m² along c, 78.8 along a and 80.0 along b, with a harmonic mean of 77.5.", "In this method it has few carriers, whose number rests on a slight overlap of the bands, so these figures are only rough."]}, "run_times": {"this_property": ["r²SCAN single point with band energies, 15 runs (10 atoms, 168 k-points): from 22 s (bands at 47 k-points) to 1.7 min (bands at 1,297 k-points) on 16 vCPUs (AMD EPYC), summing to 14 min.", "BoltzTraP2, band interpolation and Boltzmann transport, 5 runs (10 atoms, 4 bands): from 4 s (283 irreducible k-points) to 33 s (1,862 irreducible k-points) on 4 vCPUs (AMD EPYC), summing to 59 s.", "BoltzTraP2, band interpolation and Boltzmann transport (10 atoms, 4 bands, 5,187 irreducible k-points): 1.9 min on 32 vCPUs (AMD EPYC).", "Together these used 4.7 vCPU-hours."]}}